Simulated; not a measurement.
{"material": "amorphous B₆₇N₃₃ at 3.014 g/cm³", "family": "covalent amorphous films", "design": {"base": "B", "second": "N", "second_percent": 33, "third": null, "third_percent": 0, "fourth": null, "fourth_percent": 0, "packing": 95}, "nominal_atomic_percent": {"B": 67.0, "N": 33.0}, "method": "One cell of this glass, which learned potentials quenched from the melt and DFT then relaxed. One cell's values scatter about the glass's. Springs hindered gas molecules from forming while it was hot, and where there is Si they also hinder any O from bonding to C or H. The density is an input. So fast a quench leaves far more dangling bonds than a real film has, and the composition may really crystallise or unmix. VASP then calculated the cells in r²SCAN+rVV10 at one k-point, without spin. A cell counts as relaxed if no force is over 0.15 eV/Å. A learned potential proposes how the ions follow a strain or a field, and directions in which it slides are pinned. That can leave one cell's modulus a fifth too high. The moduli are Voigt's averages, an upper bound. Neighbours are counted within 0.4 Å of the sum of their covalent radii but not across four-membered rings, and their means are over the atoms other than hydrogen. The mean bond length averages each kind of bond's median, and leaves out bonds to hydrogen. The formation energy is from the elements' crystals and molecules, whose runs had their own cutoff and k-meshes, with no correction. The electrons' responses are plain r²SCAN's. The spectrum is of independent electrons on a finer mesh, with the empty bands raised by HSE06's shift. The index is at 633 nm, from ε∞ in a finite field, with that spectrum's dispersion. A defect's absorption can pull a cell's index below √ε∞.", "check_against_measurements": {"summary": "Against measurements on deposited films, at their measured densities, this method's mean error, and its root-mean-square error in a change, were: Young's modulus 15% high and 31% (9 cases, and 4 with no value); index 31% high and 76% (10 cases, and 7 with no value); dielectric constant κ 4% low and 23% (13 cases, and 1 with no value). Over amorphous materials of all sorts, they were 1% high and 2% for 50 bond lengths, and 1% high and 13% for 53 coordination numbers. The index did no better than predicting no change. No formation energy or thermal conductivity was compared.", "properties": {"Young's modulus": {"bar": "missed, with an error in a change of 31%, against a bar of 22% and 143% for predicting no change", "least_change_taken_as_resolved": "37%"}, "dielectric constant κ": {"bar": "missed, with an error in a change of 23%, against a bar of 15% and 40% for predicting no change", "least_change_taken_as_resolved": "27%"}, "mean bond length": {"bar": "missed, with an error in a change of 2.7% among films, against a bar of 2% and 22% for predicting no change", "least_change_taken_as_resolved": "4%"}, "mean coordination number": {"bar": "missed, with an error in a change of 13% (15% among films), against a bar of 10% and 69% for predicting no change", "least_change_taken_as_resolved": "17%"}}, "failed": {"refractive index": "an error in a change of 76%, against a bar of 3.5% and 18% for predicting no change"}}, "atoms_in_the_cell": {"B": 67, "N": 33}, "density_g_per_cm3": 3.014, "youngs_modulus_gpa": 551.904, "mean_coordination": 4.42, "mean_bond_length_angstrom": 1.637, "formation_energy_ev_per_atom": -0.452, "pressure_gpa": 9.817, "bulk_modulus_gpa": 290.518, "shear_modulus_gpa": 233.19, "failures": [], "structure_from_the_learned_potential": {"cubic_cell_side_angstrom": 8.679, "positions_angstrom": {"B": [[5.787, 5.554, 0.722], [8.544, 8.534, 7.981], [5.768, 8.096, 7.421], [7.952, 7.888, 5.699], [3.031, 4.409, 3.067], [1.642, 1.691, 0.809], [0.025, 2.431, 1.028], [6.633, 1.714, 4.735], [3.306, 1.077, 4.7], [1.275, 7.534, 3.47], [7.246, 5.979, 5.412], [2.27, 0.334, 0.103], [7.258, 6.215, 0.359], [0.662, 0.609, 5.816], [1.135, 5.422, 1.798], [4.977, 1.464, 4.648], [2.269, 4.93, 7.026], [0.197, 6.275, 5.806], [1.43, 7.746, 7.932], [6.306, 3.281, 8.627], [3.086, 1.495, 6.977], [0.251, 1.252, 3.531], [5.412, 7.83, 1.645], [7.674, 6.454, 7.116], [6.228, 1.666, 0.697], [5.495, 0.212, 0.252], [0.614, 3.228, 5.316], [1.498, 3.218, 0.138], [4.67, 2.052, 0.069], [7.352, 4.159, 3.882], [5.359, 7.623, 4.55], [0.674, 4.262, 7.735], [4.747, 0.052, 5.766], [2.268, 2.495, 4.586], [3.295, 6.559, 1.658], [6.931, 3.692, 6.279], [2.127, 8.051, 6.23], [7.124, 2.381, 3.094], [2.777, 0.204, 3.262], [0.879, 7.741, 5.167], [0.783, 3.53, 2.835], [2.893, 2.182, 1.915], [3.852, 6.202, 7.713], [6.195, 5.677, 7.659], [2.678, 4.233, 5.5], [4.492, 3.802, 7.047], [0.835, 0.349, 1.414], [7.775, 6.597, 2.748], [0.289, 4.138, 1.162], [0.866, 5.956, 7.431], [2.996, 4.094, 0.566], [7.336, 7.654, 1.311], [5.318, 5.623, 2.933], [2.397, 6.731, 7.174], [2.832, 7.437, 0.248], [5.052, 4.681, 4.742], [4.992, 1.067, 2.961], [0.841, 5.468, 4.319], [5.394, 1.542, 6.332], [7.961, 2.157, 7.231], [3.889, 0.207, 0.876], [6.972, 8.211, 3.397], [3.312, 6.372, 4.103], [0.107, 5.512, 0.307], [7.314, 4.814, 1.433], [1.682, 1.682, 7.77], [5.096, 3.372, 2.019]], "N": [[3.912, 2.974, 1.115], [5.144, 6.683, 7.366], [8.486, 3.538, 6.661], [8.55, 2.355, 2.534], [0.334, 1.116, 7.201], [4.348, 2.227, 7.269], [3.633, 0.901, 2.258], [6.003, 4.138, 1.085], [2.272, 3.074, 3.082], [7.483, 2.304, 0.043], [5.928, 2.078, 2.208], [0.202, 4.105, 4.127], [7.387, 7.951, 7.128], [4.166, 4.099, 5.676], [6.795, 2.106, 6.191], [1.147, 0.231, 2.855], [3.546, 4.701, 7.954], [2.809, 7.345, 3.181], [6.022, 4.115, 7.393], [6.889, 7.327, 4.747], [6.953, 5.348, 2.877], [4.917, 6.376, 1.66], [0.84, 1.795, 4.846], [7.494, 0.886, 3.838], [2.653, 5.167, 1.745], [8.342, 8.529, 0.789], [0.534, 6.296, 2.979], [4.62, 4.275, 3.17], [6.595, 4.601, 5.102], [3.265, 0.323, 6.084], [2.425, 5.23, 4.334], [4.759, 6.228, 4.286], [5.514, 8.337, 3.071]]}}, "structure_relaxed_by_dft": {"cubic_cell_side_angstrom": 8.679, "positions_angstrom": {"B": [[5.913, 5.544, 0.694], [8.59, 8.538, 8.025], [5.84, 8.106, 7.429], [7.921, 7.828, 5.738], [3.066, 4.416, 3.0], [1.634, 1.695, 0.715], [0.028, 2.406, 0.959], [6.657, 1.8, 4.69], [3.368, 1.209, 4.655], [1.253, 7.629, 3.529], [7.284, 5.978, 5.338], [2.123, 0.207, 0.073], [7.395, 6.227, 0.489], [0.651, 0.686, 5.772], [1.227, 5.51, 1.716], [4.969, 1.647, 4.603], [2.378, 4.938, 6.919], [0.215, 6.291, 5.733], [1.314, 7.359, 8.273], [6.325, 3.273, 8.575], [3.113, 1.549, 6.853], [0.245, 1.31, 3.518], [5.52, 7.836, 1.625], [7.771, 6.391, 7.23], [6.255, 1.647, 0.623], [5.465, 0.262, 0.18], [0.68, 3.288, 5.284], [1.544, 3.249, 0.075], [4.665, 1.987, 0.008], [7.385, 4.194, 3.87], [5.341, 7.613, 4.525], [0.704, 4.324, 7.697], [4.772, 0.059, 5.694], [2.268, 2.504, 4.475], [3.521, 6.381, 1.346], [6.965, 3.71, 6.254], [2.261, 8.042, 6.04], [7.122, 2.339, 3.018], [2.774, 0.296, 3.258], [0.793, 7.833, 5.18], [0.806, 3.551, 2.773], [2.889, 2.167, 1.788], [3.92, 6.203, 7.605], [6.262, 5.676, 7.592], [2.708, 4.216, 5.413], [4.55, 3.796, 6.976], [0.759, 0.458, 1.451], [7.836, 6.541, 2.638], [0.247, 4.33, 0.965], [1.02, 5.949, 7.223], [3.021, 4.068, 0.473], [7.309, 7.699, 1.437], [5.349, 5.605, 2.899], [2.476, 6.822, 7.078], [2.958, 7.433, 0.166], [5.081, 4.686, 4.681], [4.981, 1.112, 2.92], [0.894, 5.492, 4.238], [5.465, 1.48, 6.339], [8.01, 2.176, 7.19], [3.93, 0.203, 0.831], [6.951, 8.241, 3.371], [3.33, 6.402, 4.083], [0.317, 5.854, 0.093], [7.301, 4.764, 1.458], [1.714, 1.702, 7.706], [5.102, 3.362, 1.942]], "N": [[3.938, 2.959, 1.024], [5.208, 6.699, 7.297], [8.528, 3.572, 6.616], [8.541, 2.425, 2.461], [0.37, 1.105, 7.168], [4.395, 2.212, 7.207], [3.638, 0.902, 2.192], [6.018, 4.126, 1.026], [2.272, 3.082, 2.982], [7.516, 2.336, 8.662], [5.939, 2.07, 2.138], [0.238, 4.136, 4.06], [7.446, 7.909, 7.173], [4.218, 4.026, 5.581], [6.839, 2.112, 6.166], [1.155, 0.324, 2.856], [3.607, 4.699, 7.857], [2.775, 7.496, 3.441], [6.055, 4.121, 7.351], [6.883, 7.314, 4.754], [6.97, 5.308, 2.875], [5.001, 6.357, 1.593], [0.84, 1.848, 4.821], [7.483, 0.909, 3.8], [2.721, 5.185, 1.665], [8.279, 8.635, 0.853], [0.607, 6.341, 2.915], [4.643, 4.263, 3.095], [6.629, 4.618, 5.087], [3.302, 0.359, 5.993], [2.46, 5.22, 4.237], [4.788, 6.219, 4.215], [5.499, 8.369, 3.086]]}}, "run_times": ["melt and quenches on learned NEPs in LAMMPS, and an anneal on PET-MAD-S 1.6, 6 runs (100 atoms): 7,318 to 8,529 s each on 4 vCPUs (AMD EPYC).", "r²SCAN+rVV10 relaxation in VASP, 6 runs (100 atoms): 349 to 691 s each on 16 vCPUs (AMD EPYC, Intel Xeon).", "r²SCAN response to a field in VASP, 3 runs (100 atoms): 449 to 3,627 s each on 16 vCPUs (AMD EPYC, Intel Xeon).", "r²SCAN+rVV10 force constants in VASP, 2 runs (100 atoms): 542 to 613 s each on 16 vCPUs (AMD EPYC).", "r²SCAN+rVV10 elastic constants in VASP, 6 runs (100 atoms): 540 to 2,878 s each on 16 vCPUs (AMD EPYC, Intel Xeon).", "HSE06 levels in VASP, 4 runs (100 atoms): 37 to 67 s each on 16 vCPUs (AMD EPYC, Intel Xeon).", "r²SCAN optical spectrum in VASP, 4 runs (100 atoms): 131 to 226 s each on 16 vCPUs (AMD EPYC, Intel Xeon).", "r²SCAN response to a field in VASP, with no result: 1,573 s on 16 vCPUs (Intel Xeon).", "r²SCAN+rVV10 force constants in VASP, with no result: 629 s on 16 vCPUs (AMD EPYC)."]}